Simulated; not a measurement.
{"formula": "CoRh6Pt2", "space_group": "C2/m", "property": "orbital make-up of the electronic states", "method": {"name": "r²SCAN, with Löwdin's projections of the states", "program": "our DFT code", "known_error": "In our tests on 61 crystals, our DFT code and VASP agreed within 0.05 eV on a centre and 1 point on a share nine times in ten, but another choice of orbitals often changes a share by 10 to 60% of itself, and typically moves a centre by 0.1 eV, or by 0.3 for an early metal's d and 0.7 for a metal's p."}, "notes": ["Our DFT code projects the states on free atoms' orbitals, made orthogonal by Löwdin's method, and our own script averages over energy, so counts and shares are approximate.", "A shell's centre is the mean energy of the middle 80% of its filled states, over all its element's atoms, and its marks are the means around their 10% and 90% points. Its count includes its share of the bonds, so a formally empty shell has one too.", "Energies are from the Fermi level, and states are counted down to −12 eV. A shell may have gaps between its marks, so its centre is a mean and needn't be a level. Weight in a distant band can pull a mark far out, and the centre too.", "Densities of states are of both spins, and are converged to about 5%, except beside narrow peaks and in dips. Those at the Fermi level are averaged over about 0.1 eV, so beside a steep edge they take in its tail.", "The rest of the states lies in shells that aren't named, such as most elements' outer s, or in no orbital, as between the atoms. Most metals' empty p shells aren't projected on, so their neighbours' counts and shares take in part of that weight.", "These states are calculated without spin–orbit coupling, which would split Pt 5d.", "The remaining notes are on the crystal's structure and ground state.", "r²SCAN puts the magnetic metals Cr, Fe and Co too low in energy beside many of their compounds, so one that has been made can seem unstable, most of all where that element is among its competing phases.", "r²SCAN can give a metal moments that are too large, or that the real one lacks, and can choose the wrong order."], "values": {"filled_shells": {"Co 3d": {"electrons_per_atom": 7.5, "centre_eV": -2.97, "lower_mark_eV": -5.1, "upper_mark_eV": -0.7}, "Rh 4d": {"electrons_per_atom": 8.2, "centre_eV": -2.99, "lower_mark_eV": -5.6, "upper_mark_eV": -0.6}, "Pt 5d": {"electrons_per_atom": 8.9, "centre_eV": -3.77, "lower_mark_eV": -6.1, "upper_mark_eV": -0.9}}, "states_at_the_fermi_level_per_eV_per_atom": 1.2, "mean_states_per_eV_per_atom_in_ranges_from_the_fermi_level": {"−1.5 to 0 eV": 1.3, "−0.3 to 0 eV": 1.22, "0 to 0.3 eV": 1.22, "0 to 1.5 eV": 0.97}, "shares_at_the_fermi_level_percent": {"Rh 4d": 68, "Pt 5d": 17, "Co 3d": 10, "the rest": 5}, "states_at_the_fermi_level_per_eV_per_atom_of_its_element": {"Co 3d": 1.06, "Rh 4d": 1.23, "Pt 5d": 0.94}}, "structure": {"cell": {"a": 8.525, "b": 3.809, "c": 8.1, "beta": 108.5}, "sites": [["Co", "2a", 0, 0, 0], ["Rh", "4i", 0.0024, 0, 0.6776], ["Rh", "4i", 0.3315, 0, 0.1055], ["Rh", "4i", 0.3407, 0, 0.7877], ["Pt", "4i", 0.3337, 0, 0.4421]], "relaxed_in": "r²SCAN", "starting_structure": "a calculated one from the Alexandria database"}, "ground_state": {"method": "r²SCAN", "program": "our DFT code", "energy_above_hull_meV_per_atom": 40, "magnetic_order": "antiferromagnetic"}, "notes_on_the_results": {"notes": ["Within 1.5 eV of the Fermi level the density of states, per eV and atom and averaged over about 0.1 eV, is highest (1.47) at +0.55 eV. Within 1.5 eV of the Fermi level it is lowest (0.25) at the upper end of that range."]}, "run_times": {"this_property": ["Our DFT code, r²SCAN single point with density of states (18 atoms, 10×10×10 k-mesh, 19×19×19 k-mesh for the density of states, spin-polarised): 18 min on 16 vCPUs (Intel Xeon)."]}}